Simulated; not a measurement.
{"formula": "CdBeTe2", "space_group": "Cm", "property": "refractive index and optical absorption", "method": {"name": "r²SCAN+rVV10 by independent particles, moved to HSE06's gap, without excitons, local fields, phonons or spin–orbit coupling", "program": "dft", "known_error": "In our tests on 54 crystals with direct gaps over 1.2 eV, it missed the refractive index measured below the gap by 3% on average, while Abbe numbers were about a quarter too high, and absorption near the edge was often only half the measured."}, "notes": ["If p, d or f levels of Te form a band edge, spin–orbit coupling mixes them, which can shrink the spread between polarisations.", "The onsets share the error of HSE06's gap. In our tests on 150 semiconductors to which it gave 1 to 4 eV, HSE06 missed the measured gap by 0.3 eV on average, and was up to about 1 eV too narrow in ionic ones.", "The remaining notes are on the crystal's structure and ground state.", "The gap in r²SCAN+rVV10 is typically 20 to 30% too narrow, by our tests.", "With spin–orbit coupling a gap in r²SCAN+rVV10 is usually too narrow, so it needn't be nearer the real one than the gap without."], "caution": "Some of these results are doubtful; see the notes after them.", "values": {"refractive_index_at_long_wavelengths": 2.68, "electronic_permittivity": 7.19, "refractive_index_at_589_nm": 2.92, "refractive_index_at_589_nm_by_polarisation": {"perpendicular to the bc plane": 2.88, "along b": 2.89, "along c": 2.99}, "birefringence_at_long_wavelengths": 0.087, "birefringence_at_589_nm": 0.103, "abbe_number": null, "onset_of_direct_absorption_at_1_per_μm_eV": 2.7, "onset_above_band_gap_eV": 0.22, "onset_of_direct_absorption_at_10_per_μm_eV": 3.26, "direct_absorption_at_589_nm_per_μm": 0, "efficiency_of_an_ideal_solar_cell_0.5_μm_thick_by_direct_absorption_percent": 9.5}, "structure": {"cell": {"a": 14.109, "b": 4.234, "c": 7.558, "beta": 98.94}, "sites": [["Cd", "2a", 0, 0, 0], ["Cd", "2a", 0.2404, 0, 0.7276], ["Be", "2a", 0.4896, 0, 0.4739], ["Be", "2a", 0.7484, 0, 0.2456], ["Te", "2a", 0.2011, 0, 0.0803], ["Te", "2a", 0.4409, 0, 0.7684], ["Te", "2a", 0.665, 0, 0.5077], ["Te", "2a", 0.9244, 0, 0.3226]], "relaxed_in": "r²SCAN+rVV10", "starting_structure": "a calculated one from the Alexandria database"}, "ground_state": {"method": "r²SCAN+rVV10", "program": "dft", "energy_above_hull_meV_per_atom": 38, "magnetic_order": "none"}, "notes_on_the_results": {"notes": ["Every transition is moved up by 0.38 eV, which makes the least direct gap 2.48 eV, as in HSE06. That is also its band gap.", "The transition across r²SCAN+rVV10's least direct gap, at Γ, is allowed: its Kane energy 2|p|²/m is 3.64 eV, as a mean over polarisations.", "Some polarisation reaches 1 per μm at 2.52 eV, and at 2.85 eV all of them do, a spread of 0.33 eV. The first polarisation lies along b and the last at 39° from c, 90° apart.", "Up to 9 eV, the mean ε₂, smoothed, has a peak of 15 at 5.4 eV.", "The mean index rises by 0.2475 from 656 to 486 nm, for an Abbe number of 7.8, which doesn't count, since the crystal absorbs at or near those wavelengths.", "Sunlight (AM1.5G) offers 6.4 mA/cm² above the band gap of 2.48 eV, of which a film 500 nm thick on a mirror, with no reflection at its front, absorbs 4.7. With only the radiative loss of a perfect absorber with that gap, a film's efficiency would be 9.5%.", "Spin–orbit coupling, which is left out, narrows the least direct gap by 0.22 eV, and may move the onsets by as much.", "The remaining notes are on the crystal's structure and ground state.", "Another structure of this formula, one built by analogy in space group I-42d, lies 20 meV per atom below the crystal."]}, "run_times": {"this_property": ["HSE06 single point with band energies (8 atoms, 48 k-points, bands at 1 k-point): 33 s on 16 vCPUs (AMD EPYC).", "r²SCAN+rVV10 single point with independent-particle optics, 2 runs (8 atoms, 80 k-points): 43 s (1 k-point for the optics, 16 empty bands) and 6.6 min (41 empty bands) on 4 vCPUs (AMD EPYC).", "Together these used 38 vCPU-minutes."]}}